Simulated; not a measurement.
{"material": "amorphous Si oxynitride with 32% N", "nominal_atomic_percent": {"N": 20.25, "O": 43.04, "Si": 36.71}, "how_its_cells_were_made": "The learned potential PET-MAD-S 1.6 cooled 6 melts of about 98 atoms (starting temperature 3900 to 4200 K) at 86 to 92 K/ps, with its pressure corrected to DFT's, to 45% of their starting temperature, and then to 300 K in a few ps. VASP, in r²SCAN+rVV10 without spin, then relaxed each glass's atoms and volume at 0 K. Springs kept the hot anions from pairing. So fast a quench leaves more disorder than a real glass has, and the composition may really crystallise or unmix.", "cells": 6, "density": {"method": "The volume that VASP's r²SCAN+rVV10 gave after the learned potential's quench.", "known_error": "It was 4% from the measured density (root mean square) in 45 oxide glasses and dense films.", "g_per_cm3": 2.57}, "thermal_conductivity": {"method": "Calculated by the harmonic theory of Allen and Feldman, in r²SCAN+rVV10 without spin, by our plane-wave PAW DFT code. That relaxed each cell's atoms again at its volume, to 0.003 eV/Å, and found its force constants by perturbation theory, at 500 eV and Γ. They were interpolated to 4×4×4 wavevectors, with the long-ranged forces of the Born charges. A mode's diffusivity sums its couplings to the others by the heat flux, and we gave that sum's delta function a Gaussian's standard deviation of 1.6 to 1.7 meV, which is four spacings of the lower half of the modes. The modes have Bose–Einstein statistics, and the structure is frozen at every temperature. Anharmonicity, the long free paths of sound waves, any electrons' heat and a film's interfaces are left out.", "known_error": "It usually reads low, and it failed its check on films. For about 55 bulk oxide glasses at room temperature, it gave a median 0.8 of the measured value, and 0.65 to 1.1 for eight in ten. About a quarter of those were measured as diffusivities, which we multiplied by our own heat capacities. For 19 oxide and nitride films the median was 0.8 too, but that range was 0.5 to 1.6, and it predicted the changes between one laboratory's films no better than assuming none. In–Zn and In–Ga–Zn oxides read 0.45 to 0.75, and no oxide of Hf or Zr could be checked. Other temperatures are nearly unchecked, and the cold values can be much lower still, as Si₃N₄'s was at 100 K.", "numerical_tests": "In tests on three to fourteen oxide cells each, other k-points, a higher cutoff or HSE06 moved the value at 300 K by under 2%. Twice the atoms moved Al₂O₃'s by 2%, and SiO₂'s by −1 ± 8%. VASP's force constants, with our own sum, agreed within 3% in two cells.", "at_300_k_w_per_m_k": 1.05, "its_standard_error_over_the_cells": 0.03, "by_cell_at_300_k_w_per_m_k": {"1": 1.11, "2": 1.12, "3": 0.997, "4": 1.12, "5": 0.989, "6": 0.993}, "thermal_diffusivity_at_300_k_mm2_per_s": 0.573, "by_temperature_w_per_m_k": {"100 K": 0.447, "150 K": 0.673, "200 K": 0.838, "250 K": 0.961, "300 K": 1.05, "400 K": 1.18, "500 K": 1.26, "600 K": 1.32}}, "minimum_thermal_conductivity": {"method": "Cahill and Pohl's formula, for comparison, with the speeds of sound from Voigt's averages of VASP's r²SCAN+rVV10 elastic constants. For those a learned potential proposed how the ions follow a strain.", "known_error": "For about 75 oxides and nitrides, the value at 300 K was a median 1.0 times the measured one, and 0.7 to 1.6 for eight in ten. Such cells' Young's moduli average about a fifth under the measured ones, so the speeds are probably a tenth low.", "longitudinal_and_transverse_speeds_km_per_s": [7.56, 4.39], "at_300_k_w_per_m_k": 1.3, "at_high_temperature_w_per_m_k": 1.7}, "thermodynamics": {"method": "Our harmonic sums over the same r²SCAN+rVV10 modes of our DFT code, at constant volume.", "known_error": "They weren't checked against measurements. They leave out anharmonicity, expansion, the glass transition and the configurational entropy.", "heat_capacity_j_per_g_k": {"100 K": 0.216, "150 K": 0.368, "200 K": 0.502, "250 K": 0.617, "300 K": 0.715, "400 K": 0.864, "500 K": 0.965, "600 K": 1.03}, "vibrational_entropy_at_300_k_j_per_k_and_mole_of_atoms": 12.1, "zero_point_energy_mev_per_atom": 107.0}, "vibrations": {"method": "Our sums over the same harmonic r²SCAN+rVV10 modes and Allen–Feldman diffusivities of our DFT code, with the cells pooled. A participation ratio is 1 where all atoms share a mode's energy equally.", "known_error": "They weren't checked against measurements. In four cells of various glasses, VASP's wavenumbers agreed within about 5 cm⁻¹ (root mean square). So small a cell describes the lowest band poorly, and overstates a localised mode's participation ratio.", "columns": ["per cent of the modes", "their mean diffusivity in mm²/s", "per cent of the conductivity at 300 K", "their mean participation ratio at Γ", "per cent of the infrared intensity at Γ, by the Born charges of every cell"], "by_wavenumber_per_cm": {"0 to 100": [2.9, 1.269, 11.0, 0.43, 0.0], "100 to 200": [10.1, 0.827, 24.2, 0.48, 0.3], "200 to 300": [12.0, 0.686, 22.3, 0.48, 1.0], "300 to 400": [13.5, 0.565, 18.5, 0.49, 3.9], "400 to 500": [11.8, 0.425, 10.6, 0.48, 8.2], "500 to 600": [6.5, 0.37, 4.3, 0.41, 4.2], "600 to 700": [6.0, 0.351, 3.0, 0.34, 3.8], "700 to 800": [7.9, 0.271, 2.4, 0.32, 7.7], "800 to 900": [7.4, 0.195, 1.3, 0.24, 15.6], "900 to 1000": [6.6, 0.171, 0.8, 0.16, 22.1], "1000 to 1100": [7.4, 0.239, 0.9, 0.22, 20.8], "1100 to 1200": [5.8, 0.278, 0.6, 0.17, 8.9], "1200 to 1300": [1.9, 0.179, 0.1, 0.07, 2.7], "1300 to 1400": [0.3, 0.054, 0.0, 0.02, 0.8]}}, "dielectric_response": {"method": "Perturbation theory in r²SCAN+rVV10 by our DFT code, on a shifted 2×2×2 mesh, with the ions' part from the harmonic modes at Γ. One soft mode can dominate that part in a cell, so these are medians over every cell.", "known_error": "These weren't themselves checked against measurements. In 356 oxide cells both constants were a median 2% above those of a method in VASP, whose static constant erred by about 25% against measured oxides. That one was 1.6 to 1.8 times too high for five of nine films with much La or Zr, and only 0.4 to 0.6 of the four highest measured constants, those of Nb₂O₅, SrTa₂O₆, LaLuO₃ and a bismuth borate.", "electronic_dielectric_constant": 2.75, "static_dielectric_constant": 5.2, "mean_born_charges_e": {"N": -2.09, "O": -1.76, "Si": 3.21}}, "run_times": ["r²SCAN+rVV10 relaxation, perturbation theory with a field and Allen–Feldman sums in our DFT code, 6 runs (98 to 101 atoms): 301 to 474 s each on 16 vCPUs (AMD EPYC)."]}